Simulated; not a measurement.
{"formula": "NaLa6OsI12", "space_group": "R-3", "property": "electronic permittivity and Born charges", "method": {"name": "HSE06 perturbation theory, with the ions held, on the structure from r²SCAN+rVV10, in its magnetic order", "program": "dft", "known_error": "In our tests of HSE06 on 15 magnetic insulators, beside four in which it gave no value or didn't finish, the electronic permittivity was typically 6% from the measured one, and no crystal's mean error was much over 10%, except in two compounds of Eu, whose values were 20 and 51% too high, but no tested crystal had a moment on a 4d or 5d metal."}, "notes": ["The structure's stability wasn't tested in HSE06.", "The values leave out spin–orbit coupling.", "The remaining notes are on the crystal's structure and ground state.", "With spin–orbit coupling a gap in r²SCAN+rVV10 is usually too narrow, so it needn't be nearer the real one than the gap without.", "r²SCAN+rVV10 can choose the wrong magnetic order, or give one to a crystal that really has none."], "caution": "Some of these results are doubtful; see the notes after them.", "structure": {"cell": {"a": 16.133, "c": 11}, "sites": [["Na", "3a", 0, 0, 0], ["La", "18f", 0.0455, 0.1621, 0.3481], ["Os", "3b", 0, 0, 0.5], ["I", "18f", 0.0196, 0.5883, 0.1653], ["I", "18f", 0.0515, 0.1829, 0.8368]], "relaxed_in": "r²SCAN+rVV10", "starting_structure": "a measured one from the Crystallography Open Database"}, "values": {"electronic_permittivity": null, "refractive_index": null, "principal_refractive_indices": null, "birefringence": null, "reflectance_below_the_gap": null, "electronic_polarisability_Å3_per_formula_unit": null, "electronic_permittivity_tensor": null, "born_charges_e": null}, "ground_state": {"method": "r²SCAN+rVV10", "program": "dft", "energy_above_hull_meV_per_atom": 0, "magnetic_order": "antiferromagnetic"}, "notes_on_the_results": {"notes": ["The numbers that follow are only as calculated, and are too unsure to count as results. The response to a field didn't converge with the k-points of our usual mesh, and a run on a finer one gave no result.", "Electronic permittivity ε∞, with the ions held: 5.12 in the plane of a and b and 4.76 along c, with a mean of 5.00. Well below the gap and above the vibrations, the mean gives a refractive index of 2.236, and the birefringence is 0.080, with the lower index for a field along c.", "Born charges in e, as means over directions: Na +1.12 (principal values +0.83, +0.83 and +1.71), La +3.04 (principal values +2.39, +2.86 and +3.85), Os −4.32, I1 −1.41 (principal values −2.76, −1.05 and −0.41), I2 −1.10 (principal values −1.55, −1.08 and −0.67).", "Where the gap without exact exchange is narrow or closed, as it is here, HSE06's electronic permittivity can be far off.", "The remaining notes are on the crystal's structure and ground state.", "The ground state's band edges weren't searched for again with spin–orbit coupling, so its gap with that may be too wide.", "Where a spin is spread over several atoms, as here, the gap in r²SCAN+rVV10 was typically about half of HSE06's in our tests."]}, "run_times": {"this_property": ["HSE06 single point (40 atoms, 9 k-points, spin-polarised): 9.2 min on 16 vCPUs (Intel Xeon).", "HSE06 DFPT permittivity and Born charges with their ground state (40 atoms, 9 k-points, spin-polarised): 13 h on 32 vCPUs (Intel Xeon).", "PBEsol+U single point, 5 runs (40 atoms, spin-polarised): from 10 s (9 k-points) to 41 s (32 k-points) on 16 vCPUs, summing to 2.4 min.", "PBEsol+U search for the lowest filling of the orbitals (40 atoms, 4 k-points, spin-polarised, light settings): 2.3 min on 4 vCPUs (Intel Xeon).", "PBEsol+U single point with band energies, 2 runs (40 atoms, 32 k-points, spin-polarised): 3.9 min (bands at 39 k-points) and 4.8 min (bands at 58 k-points) on 16 vCPUs (Intel Xeon).", "HSE06 DFPT permittivity and Born charges with their ground state, out of memory (40 atoms, 3×3×3 k-mesh, spin-polarised): 4.9 h on 32 vCPUs (AMD EPYC).", "Together these used 574 vCPU-hours."]}}